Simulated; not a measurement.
{"formula": "YPd7", "space_group": "Fm-3m", "property": "optical response and colour of a metal", "method": {"name": "r²SCAN", "program": "dft", "known_error": "In our tests on 21 metals, its reflectance near 633 nm missed the measured one by 4 percentage points in the median, but by 19 to 28 in copper, TiN and AuAl₂, and in an earlier test by 38 in VN."}, "notes": ["The spectrum is that of independent particles, without local fields or spin–orbit coupling. The free electrons' damping isn't calculated, but taken as 0.1 eV. The transitions between bands are smeared by 0.1 eV, and their lifetimes, which would smooth peaks and dips, are left out.", "A reflectance is a flat surface's at normal incidence, and the colour is that of its mirror reflection in daylight. They and ε are means over polarisations. The film is free-standing and has that mean ε, and the sunlight is AM1.5G. The sphere is far smaller than the wavelength, and a value for a range is a mean over photon energy.", "The lowest plasmon is taken as the first energy at which ε₁ rises through zero with an ε₂ under 2, or under 5 if that zero is sharp. The strongest peak of energy loss can lie far higher. Over 8 eV ε₁ often grazes zero, so the plasmon can be many eV wide, and another zero could have counted. Its energy hasn't been tested against measurement."], "structure": {"cell": {"a": 7.994}, "sites": [["Y", "4a", 0, 0, 0], ["Pd", "4b", 0.5, 0.5, 0.5], ["Pd", "24d", 0, 0.25, 0.25]], "relaxed_in": "r²SCAN", "starting_structure": "a calculated one from the Alexandria database"}, "values": {"unscreened_plasma_energy_of_free_electrons_eV": 4.57, "lowest_plasmon_eV": 8.82, "interband_onset_eV": null, "reflectance_percent": {"450 nm": 51, "550 nm": 54, "633 nm": 58, "650 nm": 60}, "permittivity_at_633_nm": {"ε1": -5.8, "ε2": 13}, "interband_ε2": {"0.5 eV": 112, "0.75 eV": 58, "1 eV": 50, "1.25 eV": 29, "1.5 eV": 18, "2 eV": 13, "3 eV": 10, "5 eV": 9.0}, "plasmonic_quality_−ε1/ε2_at_633_nm": 0.44, "colour_CIELAB": {"L*": 78, "a*": 1, "b*": 3, "C*": 3}, "sunlight_absorbed_by_an_opaque_piece_percent": 35, "daylight_through_a_10_nm_film_percent": 31, "absorption_of_a_small_sphere_in_water_um2_per_um3": {"400 to 700 nm": 21, "700 to 1350 nm": 4.6}, "mean_interband_ε2_from_800_to_2500_nm": 48}, "ground_state": {"method": "r²SCAN", "program": "dft", "energy_above_hull_meV_per_atom": 0, "magnetic_order": "none"}, "notes_on_the_results": {"notes": ["The mean ε₁ first rises through zero at 3.82 eV, but with an ε₂ of 6.3 that is too damped to count as a plasmon. The lowest zero that is sharp, or has little loss, is the plasmon at 8.82 eV.", "Up to 8 eV, the mean ε₂ of the transitions between bands has a local peak of 10 at 4.6 eV. It is already over 1 at 0.3 eV, the lowest energy that is looked at, so no onset is given. A clear window, in which it stays under 1 just above the plasmon, is looked for only where the plasmon lies under 5 eV.", "Between 0.5 and 5 eV, a small sphere of it in water absorbs with its most prominent peak at 3.69 eV, where its cross-section for each volume is 56 μm² per μm³ and ε is −1.8 + 6.6i. The sphere's plasmon needs ε₁ near −3.5 and a small ε₂."]}, "run_times": {"this_property": ["r²SCAN single point with independent-particle optics (8 atoms, 8×8×8 k-mesh, 149 bands, k·p interpolation between the k-points): 83 s on 4 vCPUs (AMD EPYC)."]}}